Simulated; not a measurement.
{"formula": "LaCoS3", "space_group": "Pnma", "property": "effective masses", "method": {"name": "r²SCAN without spin–orbit coupling or phonons, as the bare bands' conductivity masses, averaged over each edge's carriers at 300 K", "program": "The DFT code and BoltzTraP2 26.3.1", "known_error": "We have no test on the edges of a gap that may lie between d levels, whose masses depend strongly on the functional."}, "notes": ["A carrier's mass is the harmonic mean over directions.", "The distance to the next band is the least at one k-point, among the states within 0.1 eV of the edge.", "Coordinates of k are in the reciprocal axes of the conventional cell."], "caution": "Some of these results are doubtful; see the notes after them.", "values": {"electron_mass_mₑ": 1.3, "electron_masses_by_direction_mₑ": {"along b": 0.84, "along c": 1.4, "along a": 2.0}, "electron_density_of_states_mass_mₑ": 3.5, "effective_density_of_conduction_states_at_300_K_per_cm3": 1.7e+20, "conduction_bottom_at": "near k = (0, 0.31, 0.45)", "distance_to_the_next_conduction_band_eV": 0.0, "hole_mass_mₑ": 0.58, "hole_masses_by_direction_mₑ": {"along b": 0.35, "along a": 0.6, "along c": 1.6}, "hole_density_of_states_mass_mₑ": 0.66, "effective_density_of_valence_states_at_300_K_per_cm3": 1.3e+19, "valence_top_at": "Γ", "distance_to_the_next_valence_band_eV": 0.14}, "structure": {"cell": {"a": 7.717, "b": 3.703, "c": 13.017}, "sites": [["La", "4c", 0.0943, 0.25, 0.17], ["Co", "4c", 0.3383, 0.25, 0.9506], ["S", "4c", 0.1972, 0.25, 0.7939], ["S", "4c", 0.3297, 0.25, 0.5011], ["S", "4c", 0.4941, 0.25, 0.0951]], "relaxed_in": "r²SCAN", "starting_structure": "a calculated one from the Alexandria database"}, "ground_state": {"method": "r²SCAN", "program": "dft", "energy_above_hull_meV_per_atom": 71, "magnetic_order": "none"}, "notes_on_the_results": {"notes": ["HSE06 puts the conduction bottom at Γ, so the electrons' masses may differ from these.", "The gap of these bands, 0.36 eV, is well under HSE06's with spin–orbit coupling, 0.78, but HSE06 can overstate the gaps of such compounds, so either may be the nearer.", "The remaining notes are on the crystal's structure and ground state.", "In r²SCAN, a gap as narrow as this crystal's is often half the real one, or less."]}, "run_times": {"this_property": ["r²SCAN single point with band energies, 6 runs (20 atoms, 56 k-points): from 14 s (bands at 40 k-points) to 37 s (bands at 320 k-points) on 16 vCPUs (AMD EPYC), summing to 2.6 min.", "BoltzTraP2, band interpolation and Boltzmann transport (20 atoms, 6 bands, 655 irreducible k-points): 15 s on 4 vCPUs (AMD EPYC).", "Together these used 43 vCPU-minutes."]}}